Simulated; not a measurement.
{"series": "Metals at charge 0 in amorphous Zr₂Al₂O₇", "what_changes": "the metal", "about": "These values are gathered from the members' own records, and the series may have further members that aren't given here. A pair of members is compared in the methods that have both. The methods disagree on it if two put it in opposite orders, each by more than any stated margin, and it's otherwise too close to tell if one is within that margin. Signs are counted likewise. A percentage is null where the mean size is within the margin. Agreement between methods doesn't show that they're right.", "quantities": [{"quantity": "the barrier to moving 10 Å from the lowest site, in eV", "methods_and_checks": ["Plane-wave PAW DFT, at Γ, as means over one to four periodic amorphous cells. The cells were quenched by a learned potential, or built by bond switching with an assumed chemistry and annealed by one, and then relaxed by DFT. r²SCAN found the structures. The other methods are single points at its lowest sites and its one or two highest tops, and may themselves prefer others. DD-PBE0 is PBE0 with 1/ε∞ of exact exchange. The guest is one added atom, and a charge is the whole cell's. The barriers missed their check, as singly charged ions' barriers in SiO₂ and As₂Se₃ were about a quarter too low, and most other films and charges are unchecked. Cells scatter by about 20%, and barriers over 2.8 eV are usually too high, as lower chains are missed."], "members": [{"member": "Li", "note": "Some have doubts on their state or path.", "r²SCAN+rVV10": 1.99, "PBEsol": 1.81, "HSE06": 1.87, "DD-PBE0": 1.87}, {"member": "Co", "note": "Some have doubts on their state or path.", "r²SCAN": 1.91, "r²SCAN+rVV10": 1.96, "PBEsol": 1.79, "HSE06": 1.89, "DD-PBE0": 1.9}, {"member": "Ni", "note": "Some have doubts on their state or path.", "r²SCAN": 1.86, "r²SCAN+rVV10": 1.87, "HSE06": 1.84, "DD-PBE0": 1.86}, {"member": "Cu", "note": "Some have doubts on their state or path.", "r²SCAN": 1.51, "r²SCAN+rVV10": 1.54, "PBEsol": 1.49, "HSE06": 1.44, "DD-PBE0": 1.44}, {"member": "Mo", "note": "Some have doubts on their state or path.", "r²SCAN": 3.86, "r²SCAN+rVV10": 3.87, "PBEsol": 3.83, "HSE06": 3.95, "DD-PBE0": 3.97}, {"member": "Ru", "r²SCAN": 2.69, "r²SCAN+rVV10": 2.71, "PBEsol": 2.71, "HSE06": 2.6, "DD-PBE0": 2.59}, {"member": "Rh", "r²SCAN": 1.79, "r²SCAN+rVV10": 1.81, "PBEsol": 1.56, "HSE06": 1.63, "DD-PBE0": 1.63}, {"member": "Pd", "r²SCAN+rVV10": 2.18, "PBEsol": 1.9, "DD-PBE0": 2.08}, {"member": "Ag", "note": "Some have doubts on their state or path.", "r²SCAN+rVV10": 2.51, "HSE06": 2.4, "DD-PBE0": 2.41}, {"member": "Ta", "note": "Some have doubts on their state or path.", "r²SCAN": 5.27, "r²SCAN+rVV10": 5.29, "PBEsol": 4.95, "HSE06": 5.16, "DD-PBE0": 5.18}, {"member": "W", "note": "Some have doubts on their state or path.", "r²SCAN": 3.75, "r²SCAN+rVV10": 3.79, "PBEsol": 3.53, "HSE06": 3.55, "DD-PBE0": 3.56}, {"member": "Ir", "r²SCAN": 2.36, "r²SCAN+rVV10": 2.37, "PBEsol": 2.14, "HSE06": 2.31, "DD-PBE0": 2.32}]}]}